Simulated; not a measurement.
{"formula": "Sc2InGe", "space_group": "P2_1/m", "property": "relaxed structure and formation energy", "method": {"name": "r²SCAN", "program": "dft", "known_error": "On alloys and other crystals with few anions or none in our tests, it missed measured formation enthalpies by 0.05 eV per atom and volumes by 1.5% on average. Its competing phases and elements may have used any of our builds. Put on one zero, their energies agreed within 0.13 meV per atom in nine of ten, but about one magnetic run in fifty ended in another state."}, "notes": ["The hull is built from a list of measured and predicted phases of these elements, in the same method. Most of those were relaxed by a learned potential and then loosely by DFT, which in a few left the potential's cell as it was.", "In our tests the cohesive energies of 22 transition metals missed by 0.4 eV per atom on average, and a compound carries its elements' errors in proportion.", "The states at the Fermi level are averaged over about 0.1 eV.", "A label such as Sc1 counts that element's sites, in the structure's order.", "The formation energy is relative to hcp Sc (ferromagnetic in r²SCAN, unlike the real metal; the moments lower that metal by about 40 meV per Sc atom), tetragonal In and diamond Ge.", "Our list of phases has no other structure of this formula, so none was compared."], "structure": {"cell": {"a": 5.71, "b": 3.911, "c": 8.118, "beta": 107.33}, "sites": [["Sc", "2e", 0.1714, 0.25, 0.4147], ["Sc", "2e", 0.7244, 0.25, 0.9422], ["In", "2e", 0.607, 0.25, 0.2998], ["Ge", "2e", 0.1219, 0.25, 0.8002]], "relaxed_in": "r²SCAN", "before_relaxation": {"source": "a guess, made by putting other elements into a known structure and scaling its cell", "space_group": "P2_1/m", "cell": {"a": 5.667, "b": 3.898, "c": 8.23, "beta": 107.83}, "sites": [["Sc", "2e", 0.2063, 0.25, 0.4278], ["Sc", "2e", 0.7115, 0.25, 0.9319], ["In", "2e", 0.6297, 0.25, 0.2905], ["Ge", "2e", 0.1333, 0.25, 0.7904]]}}, "values": {"formation_energy_eV_per_atom": -0.665, "energy_above_hull_meV_per_atom": 87, "cohesive_energy_eV_per_atom": 4.25, "band_gap_eV": 0.0, "states_at_fermi_level_per_eV_per_atom": 0.67, "unenhanced_sommerfeld_coefficient_mJ_per_K2_per_mol_of_atoms": 1.57, "density_g_per_cm3": 5.32, "volume_Å3_per_atom": 21.63, "magnetic_order": "none", "dimensions_of_bonding": 3, "is_polar": false, "nearest_neighbours_Å": {"In–Ge": 2.76, "Sc–Ge": 2.81}, "neighbours": {"Sc1": "3 Ge (2 at 2.82 and 1 at 3.23 Å), 4 In (1 at 2.90, 2 at 3.01 and 1 at 3.08 Å) and 4 Sc (2 at 3.35 and 2 at 3.69 Å)", "Sc2": "4 Ge (2 at 2.81, 1 at 2.84 and 1 at 3.29 Å), 3 In (2 at 3.01 and 1 at 3.17 Å) and 6 Sc (2 at 3.56, 2 at 3.58 and 2 at 3.69 Å)", "In": "2 Ge at 2.76 Å and 7 Sc at 2.90 to 3.17 Å", "Ge": "2 In at 2.76 Å and 7 Sc (5 at 2.81 to 2.84 and 2 at 3.23 to 3.29 Å)"}, "shortest_distances_of_other_pairs_Å": {"In–In": 3.91, "Ge–Ge": 3.91}, "lowest_mixture_of_other_formulas": [{"formula": "ScIn2", "space_group": "Cmmm", "share_of_atoms": 0.375, "formation_energy_eV_per_atom": -0.467, "structure_is_from": "the Materials Project"}, {"formula": "Sc5Ge3", "space_group": "P6_3/mcm", "share_of_atoms": 0.333, "formation_energy_eV_per_atom": -0.919, "structure_is_from": "the Materials Project"}, {"formula": "Sc4Ge3", "space_group": "I-43d", "share_of_atoms": 0.292, "formation_energy_eV_per_atom": -0.928, "structure_is_from": "OQMD"}], "energy_above_that_mixture_meV_per_atom": 87}, "notes_on_the_results": {"notes": ["DFT reaches this structure both by itself and after a learned potential has taken the relaxation's first steps. No distortion of lower symmetry was looked for, except any that an order of spins or orbitals brings, so the crystal may be unstable against one.", "No lower state came from starting with parallel or opposed spins."]}, "run_times": {"relaxation_and_ground_state": ["The learned potential PET-MAD, first guess at the structure, which DFT may not use (8 atoms): 9 s on 4 vCPUs (AMD EPYC).", "r²SCAN single point, 10 runs (8 atoms): from 9 s (216 k-points, light settings) to 31 s (200 k-points, spin-polarised, light settings) on 4 vCPUs (AMD EPYC), summing to 3.0 min.", "r²SCAN single point, 5 runs: from 10 s (8 atoms, 540 k-points) to 21 s (16 atoms, 96 k-points, spin-polarised, light settings) on 16 vCPUs (AMD EPYC), summing to 87 s.", "r²SCAN relaxation, 3 runs (8 atoms, 5 steps): from 6 s (240 k-points) to 14 s (96 k-points, spin-polarised) on 16 vCPUs (AMD EPYC), summing to 28 s.", "r²SCAN single point with band energies (8 atoms, 240 k-points, bands at 366 k-points): 15 s on 16 vCPUs (AMD EPYC).", "Together these used 47 vCPU-minutes."]}}